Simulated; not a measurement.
{"formula": "Tl3La2ScSe6", "space_group": "C2/m", "property": "Bader charges", "method": {"name": "r²SCAN+rVV10, with Bader's analysis of the density", "program": "our DFT code", "known_error": "In our tests on over 100 crystals, our DFT code's and VASP's mean charges of an element differed by 0.01 e in the median, and by about 0.3 e at most, in perchlorates, where our DFT code's match a calculation with all the electrons."}, "notes": ["A Bader charge is not an oxidation state: in a salt it's usually smaller, and in an alloy it also counts how the atoms share the space.", "Our own script averages the atoms' charges, and gives any maximum of the density on a bond between two like atoms of a non-metal or metalloid to those atoms.", "The values leave out spin–orbit coupling.", "The remaining notes are on the crystal's structure and ground state.", "The gap in r²SCAN+rVV10 is typically 20 to 30% too narrow, by our tests."], "structure": {"cell": {"a": 7.357, "b": 12.698, "c": 7.994, "beta": 107.75}, "sites": [["Tl", "2a", 0, 0, 0], ["Tl", "4g", 0, 0.329, 0], ["La", "4h", 0, 0.1662, 0.5], ["Sc", "2d", 0, 0.5, 0.5], ["Se", "4i", 0.2617, 0, 0.7135], ["Se", "8j", 0.2229, 0.3458, 0.7056]], "relaxed_in": "r²SCAN+rVV10", "starting_structure": "a calculated one from the Alexandria database"}, "values": {"mean_charges_e": {"Tl": 0.56, "La": 1.83, "Sc": 1.81, "Se": -1.19}, "mean_basin_volumes_Å3": {"Tl": 31.3, "La": 22.0, "Sc": 11.3, "Se": 34.4}}, "ground_state": {"method": "r²SCAN+rVV10", "program": "our DFT code", "energy_above_hull_meV_per_atom": 20, "magnetic_order": "none"}, "run_times": {"this_property": ["Our DFT code, r²SCAN+rVV10 single point with Bader charges (12 atoms, 5×5×5 k-mesh): 8 s on 16 vCPUs (AMD EPYC)."]}}